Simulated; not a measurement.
{"formula": "EuVO4", "space_group": "I4_1/a", "property": "orbital make-up of the electronic states", "method": {"name": "r²SCAN, with Löwdin's projections of the states", "program": "our DFT code", "known_error": "In our tests on 61 crystals, our DFT code and VASP agreed within 0.05 eV on a centre and 1 point on a share nine times in ten, but another choice of orbitals often changes a share by 10 to 60% of itself, and typically moves a centre by 0.1 eV, or by 0.3 for an early metal's d and 0.7 for a metal's p."}, "notes": ["Our DFT code projects the states on free atoms' orbitals, made orthogonal by Löwdin's method, and our own script averages over energy, so counts and shares are approximate.", "A shell's centre is the mean energy of the middle 80% of its filled states, over all its element's atoms, and its marks are the means around their 10% and 90% points. Its count includes its share of the bonds, so a formally empty shell has one too.", "What a shell has below the lowest energy that is counted, as in the 2s bands of N, O and F, is left out, so its count can be short.", "Energies are from the valence-band top, and states are counted down to −12 eV. A shell may have gaps between its marks, so its centre is a mean and needn't be a level. Weight in a distant band can pull a mark far out, and the centre too.", "The shares of the highest filled and the lowest empty state are means over any states that are degenerate with them. Those within 0.3 eV can differ, since a flatter band nearby can outweigh that state.", "The rest of the states lies in shells that aren't named, such as most elements' outer s, or in no orbital, as between the atoms. Most metals' empty p shells aren't projected on, so their neighbours' counts and shares take in part of that weight.", "The d shell of Eu is wide enough to take in part of the neighbours' states, so its weight in the filled states can be too high.", "These states are calculated without spin–orbit coupling, which would split Eu 4f.", "The remaining notes are on the crystal's structure and ground state.", "A real form can lie above another if it is made at high pressure or temperature. DFT can also misrank two forms, as r²SCAN puts rutile above anatase, and hcp Co above bcc.", "r²SCAN puts Eu's filled 4f levels too high, which narrows the gap of a compound of divalent Eu or closes it, and its volume can be 5% too small. It also binds trivalent Eu too weakly, by about 0.6 eV for each Eu atom beyond its usual error, in our test against measurement.", "Beside the open 4f shell of trivalent Ce, Eu or Yb, the gap in r²SCAN usually opens at the 4f levels, and was 4 to 8 times too narrow in our tests on five oxides.", "r²SCAN can choose the wrong magnetic order, or give one to a crystal that really has none."], "caution": "The crystal's structure or ground state is in some doubt; see the notes after the results.", "structure": {"origin_choice": 2, "cell": {"a": 5.094, "c": 11.4}, "sites": [["Eu", "4a", 0, 0.25, 0.125], ["V", "4b", 0, 0.25, 0.625], ["O", "16f", 0.1404, 0.0007, 0.7054]], "relaxed_in": "r²SCAN", "starting_structure": "a calculated one from the Materials Project"}, "values": {"filled_shells": {"Eu 5d": {"electrons_per_atom": 1.1, "centre_eV": -3.11, "lower_mark_eV": -4.2, "upper_mark_eV": -1.2}, "Eu 4f": {"electrons_per_atom": 6.2, "centre_eV": -0.97, "lower_mark_eV": -1.9, "upper_mark_eV": -0.3}, "V 3d": {"electrons_per_atom": 2.9, "centre_eV": -3.37, "lower_mark_eV": -4.2, "upper_mark_eV": -1.9}, "O 2p": {"electrons_per_atom": 4.8, "centre_eV": -2.28, "lower_mark_eV": -3.9, "upper_mark_eV": -0.5}}, "shares_within_0.3_eV_of_the_valence_band_top_percent": {"O 2p": 65, "Eu 4f": 32, "V 3d": 1, "Eu 5d": 1, "the rest": 2}, "shares_within_0.3_eV_of_the_conduction_band_bottom_percent": {"Eu 4f": 86, "O 2p": 10, "V 3d": 1, "Eu 5d": 1, "the rest": 2}, "shares_of_the_highest_filled_state_percent": {"O 2p": 86, "Eu 4f": 12, "V 3d": 1, "the rest": 1}, "shares_of_the_lowest_empty_state_percent": {"Eu 4f": 90, "O 2p": 5, "V 3d": 3, "Eu 5d": 1, "the rest": 1}, "other_spins_edge_below_the_valence_band_top_eV": 0.16, "other_spins_edge_above_the_conduction_band_bottom_eV": 2.78, "top_and_bottom_have_opposite_spins": false}, "ground_state": {"method": "r²SCAN", "program": "our DFT code", "energy_above_hull_meV_per_atom": 12, "magnetic_order": "ferromagnetic", "kind_of_order_is_decided_in_this_method": false}, "notes_on_the_results": {"notes": ["The remaining notes are on the crystal's structure and ground state.", "The crystal lies 12 meV per atom above another structure of this formula, one from the Materials Project in space group I4_1/amd.", "Its Eu has a moment of about 6 μB, which marks it as trivalent, or nearly so. The real trivalent ion has no moment in its ground state, since its orbital moment, which is left out here, cancels its spin. r²SCAN also puts its one empty majority-spin 4f level at or just above the Fermi level, which closes any real gap or makes it far too narrow.", "The magnetic order is undecided, since the lowest states are too close to rank with confidence.", "The gap depends on the order: in r²SCAN and on the same k-points, another state, with opposed spins and no net moment, has a gap that is 0.08 eV wider."]}, "run_times": {"this_property": ["Our DFT code, r²SCAN single point with density of states (12 atoms, 7×7×7 k-mesh, 12×12×12 k-mesh for the density of states, spin-polarised): 44 s on 16 vCPUs (AMD EPYC)."]}}